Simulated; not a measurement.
{"material": "amorphous Ta₀.₈Zr₀.₂O₂.₄ on SiGe₃", "family": "amorphous insulators on silicon, germanium and other cubic channels", "design": {"channel": "SiGe3", "host": "Ta", "guest": "Zr", "share": 0.2, "nitrogen": 0}, "what": "band alignment of amorphous Ta₀.₈Zr₀.₂O₂.₄ and SiGe₃(001), as the mean of 10 stacks", "method": "A stack is periodic, with two abrupt interfaces on SiGe₃(001), and has no native oxide, interlayer, hydrogen or fixed charge. The insulator has just enough extra anions to take the electrons of the faces' cut bonds. The channel is an unstrained, ordered cell of eight atoms, and not a random alloy. The insulator was melted and quenched between the faces by the learned potential PET-MAD, with every mass set to 25 u, under restraints that keep the channel whole, its back bonds free of anions, the anions apart and the film unpolarised. Then r²SCAN relaxed it for up to about eight steps at one k-point, with the channel's inner planes held, and lined up the two sides by the potentials at their atoms. The insulator's edges are medians over 6 cells of the glass alone, which PET-MAD quenched and r²SCAN relaxed. They are from PBE0 with 1/ε∞ of exact exchange, in one snapshot of PET-MAD's zero-point and 300 K vibrations. The channel's edges are HSE06's at r²SCAN's lattice, with the valence edge raised as spin–orbit coupling raises r²SCAN's. The code is our DFT code, but for the channel's lattice and spin–orbit shift and the glass's ε∞, which are VASP's. The optical permittivity is from r²SCAN in VASP.", "check_against_measurements": {"summary": "This method failed its check, against internal photoemission from one group on 12 channels and photoemission from seven groups on silicon. Between channels, a change in the insulator's conduction edge over the channel's valence edge was 0.68 eV off (root mean square), where 0.5 was allowed and predicting no change gives 0.70. A change of insulator was 0.69 eV off for electrons, against 0.64, and 0.87 for holes, against 0.92. Without silica, both were about twice as far off as predicting no change. Against internal photoemission, the conduction edges of insulators other than silica lay 0.5 eV too low on silicon, on average, and 0.5 eV too high on germanium. Barriers for holes were 0.7 eV too high on average, and Al₂O₃'s and HfO₂'s on silicon 0.9 to 2.3 eV too high. Nine of the alloy channels weren't compared, SiGe among them. The channel's gap, which the barrier for electrons subtracts, is unchecked, as are the density, the permittivity and the bonds.", "properties": {}}, "caveats": ["The potential feels no long-range field, and it sets where the ions near the interface end up, and so the interface's dipole. Melting eight pairs again in r²SCAN moved their mean barriers by up to 0.7 eV, and the standard errors leave that out.", "A stack has a gap if r²SCAN gives it over 0.3 eV at its one k-point. The others are averaged in, and the mean is unsound if they are the majority.", "By our own rule, a cell is partly crystallised if its cations' strongest Bragg peak is over half a perfect crystal's. Glassy ones have 0.15 to 0.4 of it, and some lie between.", "The hybrid's gaps of these glasses can miss those of real films by about 2 eV either way. Silica's is 9.9 eV against a measured 8.9 (Afanas'ev and Stesmans, 2000)."], "percent_of_stacks_with_a_gap": 80.0, "channel_gap_ev": 0.817, "values": {"electron_barrier_ev": 1.253, "hole_barrier_ev": 3.492, "insulator_gap_ev": 5.563, "density_g_cm3": 6.543, "optical_permittivity": 3.998}, "standard_errors_of_sampling": {"electron_barrier_ev": 0.156, "hole_barrier_ev": 0.158, "insulator_gap_ev": 0.087, "density_g_cm3": 0.109, "optical_permittivity": 0.057}, "standard_deviation_between_stacks_ev": 0.464, "with_the_glass_edges_from": {"r2scan": {"electron_barrier_ev": 0.662, "hole_barrier_ev": 2.572}, "hse06": {"electron_barrier_ev": 1.043, "hole_barrier_ev": 3.251}, "dielectric_dependent_pbe0_at_rest": {"electron_barrier_ev": 1.422, "hole_barrier_ev": 3.641}}, "partly_crystallised_but_counted_with_the_rest": {"stacks": "0 of 10", "cells_of_the_glass": "0 of 6"}, "definitions": "The barrier for holes is the channel's valence edge less the insulator's, and that for electrons is the insulator's conduction edge less the channel's. By our own rule, the glass's valence edge passes over one filled level for every 20 anions, which in oxides usually puts it 0.2 to 0.7 eV under the highest, and with nitrogen can put it further. Its conduction edge passes over up to as many empty levels that are spread over fewer than ten atoms.", "run_times": ["r²SCAN and HSE06 on the channel's crystal in our DFT code (8 atoms): 227 s on 16 vCPUs (AMD EPYC).", "melt, quench and vibrations of the glass with PET-MAD, 6 runs (102 atoms): 1,715 to 2,335 s each on 4 vCPUs (AMD EPYC).", "r²SCAN relaxation of the glass in our DFT code, 6 runs (102 atoms): 155 to 706 s each on 16 vCPUs (AMD EPYC, Intel Xeon).", "levels of the glass in our DFT code, once with HSE06 and twice with dielectric-dependent PBE0, 6 runs (102 atoms): 249 to 494 s each on 16 vCPUs (AMD EPYC, Intel Xeon).", "melt and quench of the insulator on the channel with PET-MAD, 10 runs (223 atoms): 534 to 1,314 s each on 16 vCPUs (AMD EPYC, Intel Xeon).", "r²SCAN relaxation of the stack in our DFT code, 10 runs (223 atoms): 188 to 430 s each on 16 vCPUs (AMD EPYC, Intel Xeon)."]}